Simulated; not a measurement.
{"property": "adsorption energy", "adsorbate": "HfCl4", "adsorbate_name": "hafnium tetrachloride", "adsorbate_formula": "Cl4Hf", "surface": "TiN(111), with a full layer of O in the places of the next N", "series": ["Adsorption of compounds of Hf on TiN(111), with a full layer of O in the places of the next N, changing the ligands", "Adsorption of the compounds MCl4 on TiN(111), with a full layer of O in the places of the next N, changing the central atom M", "Adsorption of HfCl4 on TiN(111), changing how the surface is ended"], "definition": "The energy of the slab with one adsorbate, less those of the relaxed clean slab and the free adsorbate, so that a negative one means binding. It has no zero-point, thermal or spin–orbit term.", "method": "Plane-wave PAW DFT, with a dipole correction and Gaussian smearing of 0.2 eV, extrapolated to none. r²SCAN+rVV10 relaxed the slabs at a cutoff of 570 eV with a shifted 2×2 mesh, and their energies are single points with a shifted 3×3 mesh. rev-vdW-DF2 and vdW-DF2 each relaxed the lowest structure and its references again, with no search of its own (so a looser form may be lower in it) and with the slab scaled to its own lattice, at 510 eV (570 for vdW-DF2). The free adsorbate is in a box, at Γ with 0.01 eV of smearing. The DFT code's cutoffs are the middle of a smooth edge, and its single points have its search for lower electronic states. The slab's runs have no spin.", "slab": "The slab was cut from the bulk crystal, with 7 atomic layers, of which 4 are Ti. The lowest 3 are held at the bulk's places. A held layer of O covers its back. Its cell has 48 Ti, 36 N and 24 O, and one adsorbate on one side, which is 1.08 per nm².", "search": "The learned potential PET-MAD with D3 and another learned potential proposed poses from 208 starts and 48 further moves. DFT took a few steps in 11 trials, and went on to relax 5. The search was for the whole molecule, and didn't look for its reactions, whose products may lie much lower. Starts were put in contact, so a barrier may lie between the gas and a structure here.", "known_errors": "This sort of face wasn't checked against measurements. On others r²SCAN+rVV10 mostly bound small adsorbates too strongly, with mean errors of 23% for atoms, radicals and CO on bare metals, 31% for other molecules there and 41% on bare conducting compounds. Against the RPA on its own structures, on Cu, Ru, Mo and TiN, r²SCAN+rVV10 bound molecules more strongly by 0.42 eV on average (44%, in 38 cases), and atoms and radicals by 0.45 eV (12%, in 17). rev-vdW-DF2 did so by 21% and 13%. In 70 random cases, two searches that were at least as thorough as this one differed by over 0.05 eV in five (by up to 1.2 eV, or about 50%), and in a sixth only one of them found a minimum with the molecule whole. So a lower structure is missed in a few per cent or more. In 25 cases, 1.3 to 2 times the area moved the energy by 0.02 eV on average (1%), and 0.19 at most. On ten metallic faces two more held layers moved CO's and O's energies by 0.06 eV on average (2%), and by 0.13 at most.", "notes": ["The full, ordered layer is an idealised ending."], "adsorption_energy_eV": {"r²SCAN+rVV10": -0.49, "rev-vdW-DF2": -0.4, "vdW-DF2": -0.44}, "agreement": "The 3 functionals agree on the sign. They span 0.09 eV, or 18% of r²SCAN+rVV10's value.", "lower_product_from_another_start": {"about": "So in r²SCAN+rVV10 the whole adsorbate is at best metastable. The barrier to this wasn't calculated and may be high, and other products may lie lower.", "binding": "It is split into Cl3Hf (bonded to the surface's O) and Cl (bonded to the surface's Ti). Within the adsorbate 1 Hf–Cl bond opened. Within the slab 3 Ti–N bonds opened.", "energy_from_the_same_zero_eV": {"r²SCAN+rVV10": -1.64, "rev-vdW-DF2": -1.37, "vdW-DF2": -1.84}}, "in_r²SCAN+rVV10": {"geometry": {"about": "A bond here is a distance within 0.4 Å of the sum of two covalent radii, or 0.3 Å with H.", "binding": "No atom of it is within bonding distance of the surface, and it has no ordinary hydrogen bond.", "pair_that_comes_nearest_to_a_bond_ang": {"adsorbate Hf to surface O": 3.6}, "height_of_its_lowest_Cl_over_the_outermost_O_ang": 2.92, "its_most_changed_bonds_free_and_adsorbed_ang": {"Hf–Cl": [[2.3, 2.304], [2.3, 2.304], [2.3, 2.303], [2.3, 2.297]]}, "largest_move_in_the_slab_but_for_H_ang": {"O": 0.02}, "shortest_distance_to_its_periodic_images_ang": 7.3}, "parts_of_the_energy_eV": {"straining_the_slab": 0.01, "straining_the_adsorbate": 0.01, "joining_the_two_in_those_shapes": -0.51}, "rVV10's_term_within_the_whole_eV": -0.38, "bader_charges_e": {"net_on_the_adsorbate's_atoms": 0.02}, "dipole_of_the_free_adsorbate_debye": 0.01, "work_function_clean_and_covered_eV": [5.64, 5.71], "vibrations": {"about": "Harmonic and unscaled. The slab is fixed. Modes against the surface are rough, and those under 100 cm⁻¹ aren't listed.", "free_per_cm": [398, 396, 396, 383, 103, 103, 103, 103, 103], "adsorbed_per_cm": [399, 391, 391, 381, 114, 114, 108, 102, 102], "change_of_zero_point_energy_on_adsorption_eV": 0.01}, "other_relaxed_structures": [{"binding": "No atom of it is within bonding distance of the surface, and it has no ordinary hydrogen bond.", "energy_from_the_same_zero_eV": -0.46}], "structure": {"about": "In Å, from the slab's nearest atom, with z along the outward normal.", "cell_ang": [[10.347, 0.0, 0.0], [-5.174, 8.961, 0.0], [0.0, 0.0, 30.0]], "adsorbate": ["Hf -2.59 1.49 3.63", "Cl -1.50 3.39 2.92", "Cl -4.79 1.48 2.94", "Cl -1.49 -0.41 2.92", "Cl -2.58 1.49 5.92"], "nearest_atoms_of_the_slab": ["O 0.00 0.00 0.00", "O 0.00 2.98 0.00", "O -2.60 4.48 0.00", "O -2.60 -1.50 0.00", "O -5.18 -0.01 0.00", "O -5.18 2.99 0.00", "O -2.59 1.49 0.03", "Ti -1.73 2.99 -0.93", "Ti -1.73 0.01 -0.93", "Ti -4.31 1.50 -0.92"]}}, "as_the_other_functionals_relaxed_it": {"rev-vdW-DF2": {"lattice_longer_by_percent": 0.1, "distance_from_its_Hf_to_O_ang": 3.71}, "vdW-DF2": {"lattice_longer_by_percent": 2.5, "distance_from_its_Hf_to_O_ang": 3.75}}, "orbital_levels_from_the_vacuum_eV": {"about": "An empty level within 1.2 eV of the vacuum is left out.", "r²SCAN+rVV10": {"free_adsorbate": {"highest_filled": -8.66, "lowest_empty": -2.77}}}, "runs_below": "They are those on the slab with its adsorbate, and any that ran out of memory. The references' had like inputs, and are left out with their warnings. The first steps were stopped after six on purpose, which the DFT code can call a failure.", "run_times": ["relaxations with a learned potential, and not DFT (113 atoms): 14 s on one shared H100.", "search for poses with the learned potential PET-MAD-S 1.6.0 and D3 (113 atoms): 758 s on 16 vCPUs (AMD EPYC).", "r²SCAN+rVV10 first steps from several poses in the DFT code, 4 runs (113 atoms): 165 to 872 s each on 8 vCPUs (AMD EPYC).", "r²SCAN+rVV10 relaxation, 4 runs (113 atoms): 91 to 184 s each on 8 vCPUs (AMD EPYC).", "r²SCAN+rVV10 forces at displaced structures, for vibrations, in the DFT code (113 atoms): 2,264 s on 8 vCPUs (AMD EPYC).", "run in the DFT code that needed more memory, 2 runs: 558 to 614 s each on 8 vCPUs (AMD EPYC).", "r²SCAN+rVV10 single point (113 atoms): 295 s on 16 vCPUs (AMD EPYC).", "r²SCAN+rVV10 single point, 4 runs (113 atoms): 490 to 555 s each on 8 vCPUs (AMD EPYC).", "rev-vdW-DF2 relaxation, 2 runs (113 atoms): 161 to 222 s each on 8 vCPUs (AMD EPYC).", "rev-vdW-DF2 single point, 2 runs (113 atoms): 129 to 136 s each on 8 vCPUs (AMD EPYC).", "vdW-DF2 relaxation, 2 runs (113 atoms): 249 to 385 s each on 8 vCPUs (AMD EPYC).", "vdW-DF2 single point, 2 runs (113 atoms): 138 to 199 s each on 8 vCPUs (AMD EPYC)."]}